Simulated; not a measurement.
{"formula": "CrCl3", "space_group": "C2/m", "property": "relaxed structure and ground state", "method": {"name": "r²SCAN+U+rVV10 (U = 1 eV on Cr)", "program": "dft", "in_general": "The crystal is relaxed with density functional theory in a plane-wave PAW code, using r²SCAN+U+rVV10, with spin. That is r²SCAN, a meta-GGA functional, with the nonlocal rVV10 term for dispersion forces and Dudarev's U of 1.4 eV on Ti, 1 eV on V, 1 eV on Cr, 1.7 eV on Mn, 2.5 eV on Fe, 2.3 eV on Co, 2.4 eV on Ni, 2.7 eV on Mo and 3 eV on W. DFT starts from a learned potential's guess (PET-MAD or PET-OMat) where that lies near the starting structure, and from the starting structure too where the guess goes far. A few collinear magnetic orders are tried wherever a moment survives, and the relaxation keeps the starting symmetry unless such an order, or an order of the orbitals, lowers it. All this is at 0 K, for perfectly ordered crystals, without zero-point energy or spin–orbit coupling. Each U acts on the metal's d orbitals, made orthogonal to its neighbours' orbitals. Shinagawa et al. fitted the values to oxides' enthalpies and cathodes' voltages (2026, arXiv:2611.35542), and we refitted V's and Fe's to measured enthalpies, since theirs act on other orbitals and are too strong on these. With a U the d electrons can settle in several states. So where a magnetic ion's electrons have a choice of orbitals, or a magnet has little or no gap, the DFT code searches for the lowest state within the cell. Where its orbitals have less symmetry than the crystal, the atoms are free to follow. Bonding puts some charge into orbitals that are formally empty, most often under 0.4 of an electron for each orbital and spin, but up to about 0.75 in those that point at the anions around trivalent or tetravalent Mn or Ni. So a d shell's printed occupations add up to more than its ion's count, by about 0.3 for a divalent ion in an oxide, 1 for a trivalent one, 2 for a tetravalent one, and 2 to 4.5 where it is formally empty.", "caveats": ["The reference energies of O₂, F₂, Cl₂ and each metal with a U, and most values of U, were fitted to measured formation enthalpies, which may have included this crystal's.", "An early structure has it in P3₂12. This is the accepted one at room temperature, in C2/m."]}, "caution": "Some of these results are doubtful; see the notes after them.", "values": {"volume_Å3_per_atom": 22.3, "density_g_per_cm3": 2.95, "formation_energy_eV_per_atom": -1.428, "band_gap_eV": 2.58, "least_direct_gap_eV": 2.66, "magnetic_order": "ferromagnetic", "net_spin_moment_μB_per_formula_unit": 3.0, "largest_atomic_spin_moment_μB": 2.74}, "structure": {"cell": {"a": 5.976, "b": 10.345, "c": 6.086, "beta": 108.55}, "sites": [["Cr", "4g", 0, 0.1666, 0], ["Cl", "4i", 0.2211, 0, 0.2331], ["Cl", "8j", 0.251, 0.3236, 0.2307]], "relaxed_in": "r²SCAN+U+rVV10 (U = 1 eV on Cr)", "starting_structure": "a calculated one from the Materials Project", "before_relaxation": {"space_group": "C2/m", "cell": {"a": 6, "b": 10.383, "c": 6.29, "beta": 107.49}, "sites": [["Cr", "4g", 0, 0.1667, 0], ["Cl", "4i", 0.2135, 0, 0.2234], ["Cl", "8j", 0.2481, 0.3222, 0.2224]]}}, "notes_on_the_results": {"notes": ["Relaxed CrCl₃: space group C2/m, 8 atoms in the primitive cell, 22.30 Å³ per atom, 2.95 g/cm³", "Neighbours: Cr has 6 Cl at 2.35 Å [CrCl₆ octahedron, angles 86 to 93°]. Cl1 has 2 Cr at 2.35 Å (94° apart). Cl2 has 2 Cr at 2.35 Å (94° apart). The shortest Cr–Cr distance is 3.45 Å.", "The strongest bonds, judged by their lengths, form layers, and the shortest contact between those is Cl–Cl at 3.62 Å.", "Formation energy: −1.428 eV per atom, from Cr's fitted energy and Cl₂'s fitted energy.", "Magnetism: undecided, since the lowest states are too close to rank with confidence. One has opposed spins and no net moment, and the results here are for another, which is ferromagnetic, with a net moment of 3.00 μB per formula unit (μ₀M = 0.392 T). The moments within atomic spheres, whose radii are about 0.4 of each atom's shortest bond and so grow with it, are Cr 2.74 μB.", "This is the lowest state found from 14 collinear starts. On the structure relaxed from parallel spins, rougher runs with fewer k-points give the states these energies in meV per Cr, by the share of Cr–Cr pairs that are opposed: parallel, 0; none at 3.45 Å, all at 6.09 Å and all at 6.11 Å, 0.0; 1/3 at 3.45 Å, none at 6.09 Å and none at 6.11 Å, +5.1; 1/3 at 3.45 Å, all at 6.09 Å and all at 6.11 Å, +5.2; all at 3.45 Å, all at 6.09 Å and none at 6.11 Å, +14.2. With the full k-points, and relaxed only where that promised a gain, the best other state lies within 0.1 meV per Cr of it. The gap depends on the order: in r²SCAN+U+rVV10 and on the same k-points, the other state, with opposed spins and no net moment, has a gap that is 0.20 eV wider. The list leaves out further states, from +5.4 up.", "Occupations of the d shells' natural orbitals, out of 1 for each spin, with U = 1 eV on Cr: Cr, majority 0.99 × 2, 0.98, 0.38 × 2 and minority 0.26 × 2, 0.08 × 3.", "Band gap (r²SCAN+U+rVV10): 2.58 eV, indirect, from the zone-boundary point k = (0, 1, 0) to a point near k = (0.14, 1, 0.36). Both edges belong to the majority spin. The least direct gap within one spin is 2.66 eV, at the zone-boundary point k = (0, 1, 0). Here k is in the reciprocal axes of the conventional cell."]}, "run_times": {"this_calculation": ["r²SCAN+U+rVV10 single point, 15 runs: from 5 s (8 atoms, 32 k-points, light settings) to 12 s (8 atoms, 48 k-points, spin-polarised) on 4 vCPUs (AMD EPYC), summing to 1.7 min.", "r²SCAN+U+rVV10 single point, 5 runs (spin-polarised, light settings): from 5 s (16 atoms, 20 k-points) to 24 s (32 atoms, 10 k-points) on 16 vCPUs, summing to 58 s.", "r²SCAN+U+rVV10 relaxation, 5 runs (spin-polarised): from 6 s (8 atoms, 60 k-points, 2 steps) to 14 s (16 atoms, 120 k-points, 2 steps) on 16 vCPUs (AMD EPYC), summing to 57 s.", "r²SCAN+U+rVV10 single point with band energies, 3 runs (8 atoms, 240 k-points, spin-polarised): from 11 s (bands at 10 k-points) to 18 s (bands at 114 k-points) on 16 vCPUs (AMD EPYC), summing to 45 s.", "Together these used 49 vCPU-minutes."]}}